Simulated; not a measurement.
{"formula": "Y2PdTe", "space_group": "Cmcm", "property": "Bader charges", "method": {"name": "r²SCAN+rVV10, with Bader's analysis of the density", "program": "our DFT code", "known_error": "In our tests on over 100 crystals, our DFT code's and VASP's mean charges of an element differed by 0.01 e in the median, and by about 0.3 e at most, in perchlorates, where our DFT code's match a calculation with all the electrons."}, "notes": ["A Bader charge is not an oxidation state: in a salt it's usually smaller, and in an alloy it also counts how the atoms share the space.", "Our own script averages the atoms' charges, and gives any maximum of the density on a bond between two like atoms of a non-metal or metalloid to those atoms.", "Electrons between the atoms, as in an electride, count as an atom's unless the density has a maximum there.", "The values leave out spin–orbit coupling."], "structure": {"cell": {"a": 4.001, "b": 22.852, "c": 4.495}, "sites": [["Y", "4c", 0, 0.0573, 0.25], ["Y", "4c", 0, 0.336, 0.25], ["Pd", "4c", 0, 0.4602, 0.25], ["Te", "4c", 0, 0.1944, 0.25]], "relaxed_in": "r²SCAN+rVV10", "starting_structure": "a calculated one from the Alexandria database"}, "values": {"mean_charges_e": {"Y": 1.66, "Pd": -1.85, "Te": -1.47}, "mean_basin_volumes_Å3": {"Y": 16.8, "Pd": 30.5, "Te": 38.7}}, "ground_state": {"method": "r²SCAN+rVV10", "program": "our DFT code", "energy_above_hull_meV_per_atom": 39, "magnetic_order": "none"}, "run_times": {"this_property": ["Our DFT code, r²SCAN+rVV10 single point with Bader charges (8 atoms, 480 k-points): 11 s on 16 vCPUs (AMD EPYC)."]}}